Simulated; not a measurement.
{"formula": "Ca2GaSi", "space_group": "Amm2", "property": "electric field gradients and quadrupole couplings", "method": {"name": "r²SCAN", "program": "dft", "known_error": "In our tests on 74 crystals, 83 quadrupole couplings of various elements lay typically 10% from the measured ones, and within 25% four times in five, though small ones can be far off."}, "notes": ["The gradients are for atoms at rest. Vzz is the tensor's principal value of largest size. A coupling is the size of eQVzz/h, for the isotope's tabulated quadrupole moment Q (Stone, IAEA, INDC(NDS)-0833, 2021). A site's number counts its element's sites in the structure's order."], "caution": "Some of these results are doubtful; see the notes after them.", "values": {"sites": {"Ca1": {"Vzz_1e21_V_per_m2": 0.38, "asymmetry": 0.82, "isotope": "43Ca", "quadrupole_coupling_size_MHz": 0.373, "highest_NQR_line_MHz": 0.074}, "Ca2": {"Vzz_1e21_V_per_m2": 1.16, "asymmetry": 0.44, "isotope": "43Ca", "quadrupole_coupling_size_MHz": 1.14, "highest_NQR_line_MHz": 0.24}, "Ga": {"Vzz_1e21_V_per_m2": -2.94, "asymmetry": 0.72, "Vzz_axis": "along c", "isotope": "69Ga", "quadrupole_coupling_size_MHz": 12.2, "highest_NQR_line_MHz": 6.58}, "Si": {"Vzz_1e21_V_per_m2": 1.31, "asymmetry": 0.81}}}, "structure": {"cell": {"a": 4.082, "b": 4.441, "c": 11.019}, "sites": [["Ca", "2a", 0, 0, 0], ["Ca", "2b", 0.5, 0, 0.281], ["Ga", "2a", 0, 0, 0.7063], ["Si", "2b", 0.5, 0, 0.5714]], "relaxed_in": "r²SCAN", "starting_structure": "a calculated one from the Materials Project"}, "ground_state": {"method": "r²SCAN", "program": "dft", "energy_above_hull_meV_per_atom": 0, "magnetic_order": "none"}, "notes_on_the_results": {"notes": ["By Löwdin's projections, Ga's p orbital along the axis of Vzz holds 0.94 electrons, and the two across it 0.83 each on average. These counts move charge from anions to cations, so they compare only between sites with like neighbours, and to about 0.03 electron. In our tests an imbalance of under 0.2 electron followed the gradient poorly.", "At Ca1, Ca2 and Si, a coarser mesh of k-points may change the gradient by up to a quarter, or by 0.04 × 10²¹ V/m² where it is small.", "Where the asymmetry is near 1, Vzz's sign and axis say little."]}, "run_times": {"this_property": ["r²SCAN single point with electric field gradients, 2 runs (4 atoms): 17 s (3,840 k-points) and 31 s (10,164 k-points) on 16 vCPUs (AMD EPYC).", "r²SCAN single point (4 atoms, 2,048 k-points): 34 s on 4 vCPUs (AMD EPYC).", "Together these used 15 vCPU-minutes."]}}